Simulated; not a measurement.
{"material": "amorphous SiO₂/largely crystalline HfO₂ with an oxide layer of 75% P and 25% La", "family": "dipole layers between amorphous silica and largely crystalline hafnia", "design": {"dopant": "La", "codopant": "P", "share": 75}, "added_cations_1e14_per_cm2": {"La": 1.81, "P": 5.44}, "method": "Learned potentials made this structure. NEP89 quenched the two films, and PET-MAD relaxed them, and then, with every mass set to 25 u, melted the middle of the stack at 5000 K, held it at 3200 K for 4.5 ps, cooled it to 1400 K in 9 ps and then to 100 K, and relaxed it. r²SCAN at 500 eV (PAW, Γ point, dipole correction) then relaxed it for up to 12 steps, towards 0.12 eV/Å. Atoms tagged 0 stayed where the potentials put them, and those tagged 2 moved as one body. The undoped stacks' and crystalline oxides' values were calculated beforehand in the DFT code, with the same PAW files. A threshold shift is the vacuum step of a blank, which is the same stack with a layer of HfO₂, less this stack's. In trials with P alone, no chain of bonds joined the silica to the hafnia in 3 of 16 cells. The shift of such a cell is that of two separate faces with the oxide between them, and not of a bonded gate stack.", "check_against_measurements": "This method missed its check: for six elements, differences between mean shifts were 0.32 V off, where 0.25 was allowed and predicting no change gives 0.44. That supports a large change's direction, and not its size. The other quantities are unchecked. No measured shift was compared for P.", "limits": "There is no silicon channel, gate metal or fixed charge, and the layer was put at the interface by hand. The potentials have no explicit long-range electrostatics. PET-MAD's energies favour large dipoles more than r²SCAN's do, so it probably exaggerates differences between layers. The slab's free faces can set its gap. The melt's height is fixed by an assumed volume for each oxide, which the added thickness mostly repeats.", "note": "This is one small glass. Its step scatters from glass to glass by 0.6 to 1.2 V, depending on the layer, so only the mean of many is a prediction. A state's shares are as the DFT code divides it among the atoms, and another division would give other shares.", "zero_of_the_shifts": "The blank only adds HfO₂ to HfO₂, which should shift nothing, yet its vacuum step lies 0.26 ± 0.05 V from that of the stack with no layer, for an unknown cause. So the zero of these shifts is unsure by about that much, and those from the blank were mostly more negative than the measured ones.", "threshold_shift_of_all_cells_V": {"mean": -0.51, "standard_error": 0.103, "cells": 127, "mean_from_the_stack_with_no_layer": -0.246}, "r2SCAN": {"vacuum_step_hafnia_less_silica_eV": 1.236, "slab_gap_eV": 2.684, "highest_filled_state_shares": {"O": 0.96, "Si": 0.0, "Hf": 0.04, "P": 0.0, "La": 0.0}, "lowest_empty_state_shares": {"O": 0.69, "Si": 0.29, "Hf": 0.0, "P": 0.0, "La": 0.01}, "threshold_shift_V": -2.938, "largest_force_left_eV_per_angstrom": 0.098, "dopants": {"La": {"effective_coordination_number": 4.95, "oxygen_bond_angstrom": 2.402, "share_of_its_oxygens_on_Si": 0.18, "share_of_its_oxygens_on_Hf": 0.36}, "P": {"effective_coordination_number": 3.93, "oxygen_bond_angstrom": 1.538, "share_of_its_oxygens_on_Si": 0.09, "share_of_its_oxygens_on_Hf": 0.61}}, "Si_O_Si_bridges": 46, "oxygens_on_one_Si": 4, "O_O_bonds": 0}, "structure_from_the_learned_potentials": {"cell_angstrom": [10.5, 10.5, 30.0], "elements": "O O O O O Si Si Si Si O Si Si O O O O O O O O Si Si O O Si Si O O O O Si O O Si Si O O Si O O Si Si Si Si O Si O O O O O O Si Si O O O Si O O O O O Si O O O O O Si O O Hf O Hf Hf Hf Hf O O O O O O O O O O O Hf O O O O O O O O O O O O O O Hf Hf Hf O O O O O Hf Hf Hf O O O O O Hf Hf Hf Hf Hf Hf O Hf O Hf Hf O O O O O Hf Hf O O Hf O O O P La O O O O La O P O P O O P O O O P O O O O O P O O", "tags": "01101001111001001110010101100011110000111111101110000111000000000011100122111121112121122122212112121221121221212121121212212222112211112122211211111111111111111111111111", "positions_angstrom": [[1.5, 6.109, 8.533], [0.094, 2.005, 11.579], [0.086, 9.802, 11.679], [9.453, 1.032, 5.206], [10.304, 7.243, 12.412], [4.208, 8.184, 6.211], [9.647, 2.476, 6.001], [9.195, 6.112, 12.662], [0.606, 8.259, 11.428], [4.085, 9.579, 10.701], [8.026, 4.444, 9.403], [3.072, 6.487, 8.4], [7.533, 4.379, 7.902], [0.849, 3.066, 13.84], [8.498, 3.562, 5.588], [2.8, 2.696, 7.525], [2.424, 1.72, 9.89], [1.732, 3.894, 11.385], [7.498, 4.312, 15.07], [9.347, 2.106, 7.564], [7.524, 4.675, 6.316], [0.46, 3.432, 12.308], [7.769, 8.031, 7.645], [4.253, 3.5, 10.577], [6.704, 9.218, 7.675], [10.484, 6.597, 8.846], [7.707, 6.488, 12.028], [3.265, 4.152, 5.441], [8.193, 6.123, 5.932], [9.105, 8.671, 5.405], [2.88, 2.74, 11.102], [6.464, 2.876, 11.907], [9.341, 0.474, 9.688], [7.356, 1.869, 10.958], [9.963, 10.041, 5.718], [0.976, 9.902, 5.198], [5.645, 8.907, 6.49], [2.952, 1.328, 8.39], [6.265, 0.824, 10.42], [3.128, 2.003, 12.517], [6.134, 6.524, 12.589], [3.758, 8.013, 11.075], [9.801, 0.649, 11.237], [5.611, 4.107, 11.182], [9.365, 5.448, 9.402], [2.338, 2.895, 5.969], [8.34, 1.02, 11.937], [3.678, 6.886, 9.893], [6.637, 4.871, 10.178], [3.351, 7.867, 7.564], [0.69, 3.065, 5.836], [9.98, 10.101, 7.34], [4.397, 5.188, 6.079], [5.164, 10.334, 9.758], [5.951, 9.101, 9.091], [5.333, 5.129, 12.376], [5.934, 4.643, 5.876], [2.359, 10.478, 5.813], [3.961, 5.355, 7.647], [3.424, 9.337, 5.391], [2.252, 0.192, 7.445], [2.692, 1.472, 5.218], [4.458, 0.77, 8.654], [8.807, 7.499, 6.538], [10.143, 7.243, 7.401], [4.354, 6.725, 5.464], [0.135, 7.78, 9.948], [9.777, 4.611, 12.288], [8.184, 2.899, 9.986], [9.003, 0.622, 8.121], [7.481, 0.161, 7.692], [2.22, 8.107, 11.675], [3.97, 5.067, 24.373], [5.12, 3.316, 24.798], [6.425, 8.212, 17.047], [3.945, 9.777, 15.898], [2.456, 1.666, 14.423], [0.863, 9.899, 16.414], [10.37, 3.326, 24.802], [4.038, 1.099, 20.239], [1.196, 7.126, 18.59], [4.285, 5.247, 20.043], [2.678, 3.324, 24.749], [2.168, 10.169, 14.802], [5.441, 5.067, 22.984], [9.165, 0.072, 20.165], [4.21, 8.702, 20.038], [5.44, 8.569, 22.982], [10.367, 10.325, 24.797], [8.057, 8.669, 20.685], [7.925, 10.323, 24.747], [7.967, 8.573, 22.79], [5.441, 1.57, 22.979], [0.212, 9.768, 18.369], [2.675, 10.32, 24.744], [0.825, 1.457, 16.101], [2.674, 0.088, 17.363], [2.719, 1.576, 22.789], [3.476, 3.137, 18.833], [2.718, 8.574, 22.785], [1.283, 6.836, 21.054], [5.117, 10.319, 24.794], [5.115, 6.817, 24.797], [1.037, 10.103, 20.868], [0.325, 3.49, 19.82], [1.306, 10.325, 23.271], [2.23, 2.055, 17.598], [7.968, 5.071, 22.792], [10.366, 6.822, 24.798], [0.418, 5.913, 16.433], [7.924, 6.826, 24.748], [7.907, 9.564, 16.608], [6.559, 3.32, 23.272], [7.661, 1.793, 20.715], [1.309, 3.326, 23.274], [6.722, 10.347, 21.055], [6.427, 6.487, 14.198], [7.97, 1.575, 22.791], [9.158, 2.96, 20.613], [7.927, 3.323, 24.749], [5.208, 7.065, 20.037], [3.968, 8.568, 24.37], [9.218, 8.572, 24.375], [4.352, 4.849, 18.126], [6.555, 6.819, 23.273], [9.221, 5.072, 24.376], [2.674, 6.824, 24.74], [3.973, 1.569, 24.373], [0.842, 3.536, 17.858], [3.878, 2.886, 20.869], [6.556, 10.321, 23.272], [0.19, 8.574, 22.985], [6.103, 3.022, 21.114], [1.835, 3.329, 21.062], [6.782, 8.6, 19.116], [6.836, 7.047, 21.142], [9.222, 1.574, 24.376], [5.238, 10.254, 19.481], [0.191, 1.578, 22.986], [2.719, 5.069, 22.787], [1.304, 6.823, 23.269], [10.249, 5.404, 19.627], [5.059, 8.204, 15.639], [0.19, 5.073, 22.983], [7.575, 5.822, 15.034], [9.971, 3.502, 16.006], [6.213, 2.024, 16.486], [4.445, 0.764, 14.698], [9.835, 9.597, 15.102], [8.364, 2.938, 17.641], [6.485, 1.742, 14.28], [5.054, 7.624, 12.062], [0.358, 6.766, 19.897], [5.228, 9.917, 17.501], [1.534, 6.656, 17.089], [7.586, 6.559, 16.346], [7.39, 10.001, 14.21], [6.884, 2.6, 17.708], [0.667, 1.465, 19.229], [1.862, 8.024, 16.429], [8.932, 6.138, 14.286], [0.202, 0.05, 19.716], [9.674, 7.749, 19.99], [8.606, 1.262, 15.376], [3.092, 2.768, 15.954], [6.705, 1.532, 18.862], [2.821, 5.826, 17.21], [8.432, 10.218, 15.302], [5.396, 6.644, 18.093], [6.11, 3.89, 18.054]]}, "structure_after_r2SCAN": {"cell_angstrom": [10.5, 10.5, 30.0], "elements": "O O O O O Si Si Si Si O Si Si O O O O O O O O Si Si O O Si Si O O O O Si O O Si Si O O Si O O Si Si Si Si O Si O O O O O O Si Si O O O Si O O O O O Si O O O O O Si O O Hf O Hf Hf Hf Hf O O O O O O O O O O O Hf O O O O O O O O O O O O O O Hf Hf Hf O O O O O Hf Hf Hf O O O O O Hf Hf Hf Hf Hf Hf O Hf O Hf Hf O O O O O Hf Hf O O Hf O O O P La O O O O La O P O P O O P O O O P O O O O O P O O", "tags": "01101001111001001110010101100011110000111111101110000111000000000011100122111121112121122122212112121221121221212121121212212222112211112122211211111111111111111111111111", "positions_angstrom": [[1.5, 6.109, 8.533], [0.039, 2.057, 11.584], [0.06, 9.829, 11.654], [9.453, 1.032, 5.206], [10.22, 7.296, 12.44], [4.208, 8.184, 6.211], [9.647, 2.476, 6.001], [9.09, 6.178, 12.683], [0.539, 8.275, 11.437], [4.012, 9.586, 10.646], [8.0, 4.441, 9.416], [3.072, 6.487, 8.4], [7.533, 4.379, 7.902], [0.724, 3.248, 13.812], [8.498, 3.562, 5.588], [2.8, 2.696, 7.525], [2.42, 1.747, 9.886], [1.631, 3.955, 11.309], [7.179, 4.58, 15.159], [9.347, 2.106, 7.564], [7.524, 4.675, 6.316], [0.367, 3.523, 12.27], [7.769, 8.031, 7.645], [4.196, 3.572, 10.596], [6.704, 9.218, 7.675], [10.476, 6.587, 8.852], [7.628, 6.565, 12.009], [3.265, 4.152, 5.441], [8.193, 6.123, 5.932], [9.105, 8.671, 5.405], [2.81, 2.807, 11.109], [6.413, 2.906, 11.917], [9.371, 0.492, 9.669], [7.303, 1.876, 10.999], [9.963, 10.041, 5.718], [0.976, 9.902, 5.198], [5.645, 8.907, 6.49], [2.952, 1.328, 8.39], [6.212, 0.832, 10.454], [3.036, 2.138, 12.553], [6.064, 6.61, 12.572], [3.679, 8.035, 11.053], [9.774, 0.684, 11.236], [5.575, 4.145, 11.194], [9.352, 5.435, 9.376], [2.338, 2.895, 5.969], [8.31, 1.004, 11.906], [3.646, 6.89, 9.886], [6.606, 4.885, 10.171], [3.351, 7.867, 7.564], [0.69, 3.065, 5.836], [9.98, 10.101, 7.34], [4.397, 5.188, 6.079], [5.144, 10.334, 9.769], [5.949, 9.113, 9.09], [5.327, 5.172, 12.397], [5.934, 4.643, 5.876], [2.359, 10.478, 5.813], [3.961, 5.355, 7.647], [3.424, 9.337, 5.391], [2.252, 0.192, 7.445], [2.692, 1.472, 5.218], [4.458, 0.77, 8.654], [8.807, 7.499, 6.538], [10.143, 7.243, 7.401], [4.354, 6.725, 5.464], [0.088, 7.766, 9.955], [9.66, 4.691, 12.237], [8.131, 2.895, 9.995], [9.003, 0.622, 8.121], [7.481, 0.161, 7.692], [2.153, 8.11, 11.658], [3.903, 5.583, 24.486], [5.053, 3.832, 24.911], [6.246, 8.534, 17.165], [3.664, 9.938, 16.04], [2.278, 1.883, 14.499], [0.61, 10.256, 16.496], [10.303, 3.842, 24.915], [3.955, 1.51, 20.323], [1.027, 7.596, 18.664], [4.156, 5.59, 20.176], [2.611, 3.84, 24.862], [1.907, 10.431, 14.874], [5.374, 5.583, 23.097], [9.037, 0.508, 20.269], [4.129, 9.032, 20.223], [5.372, 9.085, 23.094], [10.3, 10.841, 24.91], [7.945, 9.13, 20.802], [7.858, 10.839, 24.86], [7.9, 9.089, 22.903], [5.374, 2.086, 23.092], [0.002, 10.18, 18.443], [2.608, 10.837, 24.857], [0.61, 1.781, 16.158], [2.442, 0.455, 17.421], [2.652, 2.092, 22.902], [3.24, 3.524, 18.917], [2.65, 9.09, 22.898], [1.205, 7.33, 21.142], [5.05, 10.836, 24.907], [5.048, 7.334, 24.91], [0.916, 10.51, 20.925], [0.212, 3.892, 19.881], [1.238, 10.842, 23.384], [2.062, 2.427, 17.65], [7.901, 5.588, 22.905], [10.299, 7.338, 24.911], [0.269, 6.347, 16.517], [7.856, 7.342, 24.86], [7.657, 9.943, 16.64], [6.492, 3.836, 23.385], [7.496, 2.254, 20.83], [1.242, 3.842, 23.386], [6.6, 10.797, 21.165], [6.304, 6.76, 14.164], [7.903, 2.091, 22.904], [9.008, 3.385, 20.575], [7.86, 3.839, 24.862], [5.122, 7.401, 20.196], [3.901, 9.085, 24.483], [9.151, 9.088, 24.488], [4.18, 5.217, 18.268], [6.488, 7.335, 23.386], [9.154, 5.588, 24.489], [2.607, 7.34, 24.853], [3.906, 2.085, 24.486], [0.64, 3.895, 17.878], [3.725, 3.275, 21.006], [6.489, 10.837, 23.385], [0.123, 9.09, 23.098], [5.975, 3.495, 21.199], [1.698, 3.772, 21.167], [6.669, 9.003, 19.215], [6.754, 7.502, 21.266], [9.155, 2.091, 24.489], [5.104, 10.594, 19.613], [0.124, 2.094, 23.099], [2.652, 5.585, 22.9], [1.237, 7.339, 23.382], [10.209, 5.824, 19.747], [4.9, 8.45, 15.745], [0.122, 5.59, 23.096], [7.381, 6.071, 15.073], [9.768, 3.789, 16.066], [5.949, 2.289, 16.628], [4.202, 0.945, 14.847], [9.589, 9.943, 15.148], [8.135, 3.274, 17.63], [6.15, 2.053, 14.433], [4.968, 7.663, 12.016], [0.253, 7.216, 20.016], [4.955, 10.144, 17.63], [1.384, 7.061, 17.199], [7.431, 6.887, 16.329], [7.153, 10.36, 14.233], [6.669, 2.92, 17.798], [0.553, 1.862, 19.295], [1.775, 8.421, 16.518], [8.781, 6.2, 14.3], [0.057, 0.46, 19.8], [9.54, 8.157, 20.118], [8.36, 1.621, 15.388], [2.895, 3.07, 15.955], [6.558, 1.883, 18.972], [2.653, 6.208, 17.355], [8.19, 10.574, 15.33], [5.278, 6.985, 18.241], [5.9, 4.212, 18.136]]}, "run_times": ["melt and quench of 2 cells with the learned potential PET-MAD, 64 runs (170 atoms): 2,454 to 5,757 s each on 4 vCPUs (AMD EPYC, Intel Xeon).", "r²SCAN relaxation, 128 runs (170 atoms): 108 to 1,222 s each on 16 vCPUs (AMD EPYC, Intel Xeon).", "HSE06 single point, 4 runs (170 atoms): 408 to 921 s each on 16 vCPUs (AMD EPYC, Intel Xeon)."]}